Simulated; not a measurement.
{"material": "amorphous Ge₃₅Sb₁₄Se₂₉Te₂₂", "family": "selector and phase-change alloys", "design": {"base": "Ge", "second": "Te", "second_percent": 22, "third": "Se", "third_percent": 29, "fourth": "Sb", "fourth_percent": 14}, "nominal_atomic_percent": {"Ge": 35.0, "Sb": 14.0, "Se": 29.0, "Te": 22.0}, "method": "A learned potential (a NEP) cooled 6 melts of about 100 atoms (starting temperature 1200 K) at 0.7 K/ps, under 0.3 GPa, and another, PET-MAD, annealed them. r²SCAN+rVV10 then relaxed each glass's atoms and volume at 0 K. The melts were cooled under a load, which was chosen to bring six trial glasses near their measured densities. So fast a quench leaves more disorder than a real glass has, and the composition may really crystallise or unmix. VASP then calculated the cells in r²SCAN+rVV10 at one k-point, without spin. A learned potential proposes how the ions follow a strain or a field, and directions in which it slides are pinned. That can leave one cell's modulus a fifth too high. The moduli are Voigt's averages, an upper bound. Neighbours are counted within 0.4 Å of the sum of their covalent radii but not across four-membered rings, and their means are over the atoms. The mean bond length averages each kind of bond's median. The formation energy is from the elements' crystals and molecules, with no correction. The electrons' responses are plain r²SCAN's. The spectrum is of independent electrons on a finer mesh, with the empty bands raised by HSE06's shift. Tauc's line is fitted where α is 100,000 to 400,000 per cm. The index is at 1550 nm, from that spectrum alone. The index leaves out the defects' absorption, below the Tauc gap or under 0.25 eV in r²SCAN. A nearly gapless cell's index can be a fifth from the others'.", "check_against_measurements": {"summary": "Against measurements on chalcogenide films and glasses, this method's mean error, and its root-mean-square error in a change, were: density 3% low and 4% (32 cases, and 1 with no value); Young's modulus 14% low and 20% (32 cases); index 7% high and 11% (18 cases); dielectric constant κ 4% high and 24% (8 cases, and 2 with no value); Tauc gap 22% low and 29% (27 cases). Over amorphous materials of all sorts, they were 1% high and 2% for 50 bond lengths, and 1% high and 13% for 53 coordination numbers. Between like materials the Tauc gap did no better than predicting no change. There were too few cases to judge dielectric constant κ. No formation energy or thermal conductivity was compared.", "properties": {"density": {"bar": "met", "least_change_taken_as_resolved": "10%"}, "Young's modulus": {"bar": "missed, with an error in a change of 20%, against a bar of 13% and 44% for predicting no change", "least_change_taken_as_resolved": "22%"}, "refractive index": {"bar": "missed, with an error in a change of 11%, against a bar of 3.5% and 22% for predicting no change", "least_change_taken_as_resolved": "13%"}, "mean bond length": {"bar": "missed, with an error in a change of 2.7% among films, against a bar of 2% and 22% for predicting no change", "least_change_taken_as_resolved": "4%"}, "mean coordination number": {"bar": "missed, with an error in a change of 13% (15% among films), against a bar of 10% and 69% for predicting no change", "least_change_taken_as_resolved": "17%"}}, "failed": {"Tauc gap, between like materials": "an error in a change of 29%, against a bar of 9% and 24% for predicting no change"}}, "remarks": ["Tauc's line is fitted to the cells' mean r²SCAN spectrum of independent electrons, raised by that much, where α is 100,000 to 400,000 cm⁻¹."], "density_g_per_cm3": {"mean": 5.292, "standard_error": 0.018, "cells": 6}, "youngs_modulus_gpa": {"mean": 28.074, "standard_error": 0.667, "cells": 6}, "refractive_index": {"mean": 4.291, "standard_error": 0.089, "cells": 4}, "static_dielectric_constant": {"mean": 29.051, "standard_error": 1.292, "cells": 3}, "tauc_gap_ev": {"mean": 0.639, "standard_error": 0.045, "cells": 4}, "mean_coordination": {"mean": 2.903, "standard_error": 0.023, "cells": 6}, "mean_bond_length_angstrom": {"mean": 2.638, "standard_error": 0.008, "cells": 6}, "formation_energy_ev_per_atom": {"mean": -0.051, "standard_error": 0.002, "cells": 6}, "neighbours": {"Ge": {"Ge": {"number": 0.629, "median_distance_angstrom": 2.543}, "Sb": {"number": 0.248, "median_distance_angstrom": 2.734}, "Se": {"number": 1.557, "median_distance_angstrom": 2.468}, "Te": {"number": 1.086, "median_distance_angstrom": 2.746}}, "Sb": {"Ge": {"number": 0.619, "median_distance_angstrom": 2.734}, "Sb": {"number": 0.5, "median_distance_angstrom": 2.92}, "Se": {"number": 0.893, "median_distance_angstrom": 2.647}, "Te": {"number": 1.214, "median_distance_angstrom": 2.89}}, "Se": {"Ge": {"number": 1.879, "median_distance_angstrom": 2.468}, "Sb": {"number": 0.431, "median_distance_angstrom": 2.647}}, "Te": {"Ge": {"number": 1.727, "median_distance_angstrom": 2.746}, "Sb": {"number": 0.773, "median_distance_angstrom": 2.89}}}, "spectrum": {"note": "Near and below the gap it includes the defect states that so fast a quench leaves.", "photon_energy_ev": [0.1, 0.6, 1.1, 1.6, 2.1, 2.6, 3.1, 3.6], "epsilon_2": [0.0, 0.79, 5.616, 9.853, 12.762, 14.454, 15.174, 14.893]}, "notes_on_the_results": {"remarks": ["Cell 2 gave no response to a field. The electrons didn't reach self-consistency.", "HSE06's highest filled and lowest empty levels at Γ, which may be a defect's, lie 0.56, 0.82, 0.66, 1.01 eV apart in the cells. It puts the six levels on each side of the gap 0.30 eV further apart, on average, than r²SCAN does.", "The cells' own indices are 4.545, 4.163, 4.283, 4.174, and those cells' mean density is 5.282 g/cm³.", "These cells' mean spectrum absorbs at the index's wavelength (α is about 20,000 cm⁻¹), so that figure is the real part."]}, "run_times": ["melt and quench on a learned NEP in LAMMPS, and an anneal on PET-MAD-S 1.6, 6 runs (100 atoms): 872 to 1,223 s each on 4 vCPUs (AMD EPYC).", "r²SCAN+rVV10 relaxation in VASP, 6 runs (100 atoms): 451 to 1,133 s each on 16 vCPUs (AMD EPYC, Intel Xeon).", "r²SCAN response to a field in VASP, 3 runs (100 atoms): 1,713 to 2,525 s each on 16 vCPUs (AMD EPYC).", "r²SCAN+rVV10 force constants in VASP, 3 runs (100 atoms): 399 to 647 s each on 16 vCPUs (AMD EPYC, Intel Xeon).", "r²SCAN+rVV10 elastic constants in VASP, 6 runs (100 atoms): 739 to 1,333 s each on 16 vCPUs (AMD EPYC, Intel Xeon).", "HSE06 levels in VASP, 4 runs (100 atoms): 139 to 258 s each on 16 vCPUs (AMD EPYC, Intel Xeon).", "r²SCAN optical spectrum in VASP, 4 runs (100 atoms): 590 to 1,070 s each on 16 vCPUs (AMD EPYC).", "r²SCAN response to a field in VASP, with no result: 3,435 s on 16 vCPUs (Intel Xeon)."]}